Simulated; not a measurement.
{"formula": "Ag3PSe4", "space_group": "I-42m", "property": "Pockels effect", "method": {"name": "r²SCAN perturbation theory for χ⁽²⁾, the Raman tensors and the Born charges, and r²SCAN+rVV10 finite displacements for the vibrations at Γ, in a clamped cell at 0 K and at low optical frequency", "program": "The DFT code, with our own scripts for combining those by Veithen, Gonze and Ghosez's formula", "known_error": "In our tests of χ⁽²⁾, from which the electrons' part follows, on CdTe, ZnGeP₂, GaAs and ZnO, whose gaps in r²SCAN are under 1.5 eV, the largest entries were 1.2, 1.2, 1.35 and 3.2 times those measured with infrared light (ZnO's by Zu et al., arXiv:2304.14532), and a smaller entry was far rougher."}, "notes": ["The electrons' response keeps r²SCAN's own gap, which is about 0.7 eV on its k-mesh, though a mesh can miss the band edges. The electrons' part of r doesn't rest on the vibrations, and is given for its own best directions.", "The remaining notes are on the crystal's structure and ground state.", "r²SCAN+rVV10 puts Cu's and Ag's filled d levels too high, so such a compound's gap is typically 0.6 to 1.1 eV too narrow, and can close."], "values": {"largest_r_pm_per_V": null, "largest_n3r_pm_per_V": null, "largest_n3r_over_the_permittivity_along_the_field_pm_per_V": null, "largest_electrons_part_pm_per_V": 4.24, "refractive_indices_for_light_polarised": {"across c": 2.981, "along c": 2.985}}, "structure": {"cell": {"a": 5.931, "c": 11.221}, "sites": [["Ag", "2a", 0, 0, 0], ["Ag", "4d", 0, 0.5, 0.25], ["P", "2b", 0, 0, 0.5], ["Se", "8i", 0.2183, 0.2183, 0.386]], "relaxed_in": "r²SCAN+rVV10", "starting_structure": "a calculated one from the Open Quantum Materials Database"}, "ground_state": {"method": "r²SCAN+rVV10", "program": "dft", "energy_above_hull_meV_per_atom": 41, "magnetic_order": "none"}, "notes_on_the_results": {"notes": ["No r is given. A vibration at Γ is imaginary, at 26i cm⁻¹, so in r²SCAN+rVV10 the crystal would distort, unless zero-point motion or heat holds it. The ions' response is given only at a minimum. That vibration's kinetic energy is 68% Ag and 32% Se. Moving the atoms along the vibration at 26i cm⁻¹ would lower the space group to Cm or C2, or further, depending on how its components are combined.", "The remaining notes are on the crystal's structure and ground state.", "Another structure of this formula, one from the Materials Project in space group Pmn2_1, lies 26 meV per atom below the crystal."]}, "run_times": {"this_property": ["r²SCAN DFPT Raman tensors and χ⁽²⁾ with their ground state (8 atoms, 4×4×4 k-mesh, 11×11×11 k-mesh for the density and further k-points of its own for the field's response): 14 min on 16 vCPUs (Intel Xeon).", "r²SCAN+rVV10 finite-difference Γ-point phonons with their ground state, 2 runs (8 atoms): 80 s (200 k-points) and 4.3 min (800 k-points) on 16 vCPUs (AMD EPYC).", "r²SCAN DFPT permittivity and Born charges with their ground state (8 atoms, 200 k-points, 600-point k-mesh for the density and further k-points of its own for the field's response): 61 s on 16 vCPUs (AMD EPYC).", "Together these used 5.4 vCPU-hours."]}}